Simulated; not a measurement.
{"material": "amorphous Sm₀.₉Ti₀.₁O₁.₅₅ on Si", "family": "amorphous insulators on silicon, germanium and other cubic channels", "design": {"channel": "Si", "host": "Sm", "guest": "Ti", "share": 0.1, "nitrogen": 0}, "what": "one periodic stack of amorphous Sm₀.₉Ti₀.₁O₁.₅₅ and Si(001), with two interfaces", "formula": "Sm36Ti4O78Si88", "method": "A stack is periodic, with two abrupt interfaces on Si(001), and has no native oxide, interlayer, hydrogen or fixed charge. The insulator has just enough extra anions to take the electrons of the faces' cut bonds. The insulator was melted and quenched between the faces by the learned potential PET-MAD, with every mass set to 25 u, under restraints that keep the channel whole, its back bonds free of anions, the anions apart and the film unpolarised. Then r²SCAN relaxed it for up to about eight steps at one k-point, with the channel's inner planes held, and lined up the two sides by the potentials at their atoms. The insulator's edges are medians over 6 cells of the glass alone, which PET-MAD quenched and r²SCAN relaxed. They are from PBE0 with 1/ε∞ of exact exchange, in one snapshot of PET-MAD's zero-point and 300 K vibrations. The channel's edges are HSE06's at r²SCAN's lattice, with the valence edge raised as spin–orbit coupling raises r²SCAN's. The code is our DFT code, but for the channel's lattice and spin–orbit shift and the glass's ε∞, which are VASP's.", "check_against_measurements": {"summary": "This method failed its check, against internal photoemission from one group on 12 channels and photoemission from seven groups on silicon. Between channels, a change in the insulator's conduction edge over the channel's valence edge was 0.68 eV off (root mean square), where 0.5 was allowed and predicting no change gives 0.70. A change of insulator was 0.69 eV off for electrons, against 0.64, and 0.87 for holes, against 0.92. Without silica, both were about twice as far off as predicting no change. Against internal photoemission, the conduction edges of insulators other than silica lay 0.5 eV too low on silicon, on average, and 0.5 eV too high on germanium. Barriers for holes were 0.7 eV too high on average, and Al₂O₃'s and HfO₂'s on silicon 0.9 to 2.3 eV too high. Nine of the alloy channels weren't compared, SiGe among them. The channel's gap, which the barrier for electrons subtracts, is unchecked, as are the density, the permittivity and the bonds.", "properties": {}}, "known_limit": "Where our DFT code holds a lanthanide's 4f shell in the core, it uses pslibrary's PAW files with an added f projector. That projector was set by agreement with VASP, so a repeat in VASP isn't wholly independent.", "caveats": ["The potential feels no long-range field, and it sets where the ions near the interface end up, and so the interface's dipole. Melting eight pairs again in r²SCAN moved their mean barriers by up to 0.7 eV, and the standard errors leave that out.", "A stack has a gap if r²SCAN gives it over 0.3 eV at its one k-point. The others are averaged in, and the mean is unsound if they are the majority.", "The learned potential treated Sm as Y. DFT has Sm with its 4f shell in the core, so the edges leave out any 4f levels.", "By our own rule, a cell is partly crystallised if its cations' strongest Bragg peak is over half a perfect crystal's. Glassy ones have 0.15 to 0.4 of it, and some lie between.", "The hybrid's gaps of these glasses can miss those of real films by about 2 eV either way. Silica's is 9.9 eV against a measured 8.9 (Afanas'ev and Stesmans, 2000)."], "this_stack": {"electron_barrier_ev": 1.792, "hole_barrier_ev": 2.5, "r2scan_gap_at_one_k_point_ev": 1.164}, "mean_of_all_stacks": {"electron_barrier_ev": 1.658, "hole_barrier_ev": 2.634, "percent_with_a_gap": 100.0}, "partly_crystallised": false, "strongest_bragg_peak_of_the_cations": 0.238, "mean_atom_of_the_channel_faces": {"bonds_to_insulator_anions": 2.0, "bonds_to_insulator_cations": 0.0, "bonds_along_the_face": 0.0, "share_with_under_four_bonds": 0.0}, "largest_force_left_ev_angstrom": 0.057, "quench_ps": 13.8, "structure_from_learned_potential": {"lattice_angstrom": [[10.88, 0.0, 0.0], [0.0, 10.88, 0.0], [0.0, 0.0, 30.164]], "sites_fractional": [["Si", 0.9678, 0.9805, 0.4577], ["Si", 0.2643, 0.2599, 0.4513], ["Si", 0.0223, 0.5265, 0.4482], ["Si", 0.2201, 0.7393, 0.4487], ["Si", 0.5229, 0.0116, 0.4552], ["Si", 0.7311, 0.2228, 0.4539], ["Si", 0.4602, 0.484, 0.4499], ["Si", 0.7757, 0.7551, 0.454], ["Si", 0.1266, 0.3738, 0.4065], ["Si", 0.38, 0.1209, 0.4084], ["Si", 0.1145, 0.884, 0.4073], ["Si", 0.3638, 0.6277, 0.4041], ["Si", 0.6211, 0.3751, 0.4113], ["Si", 0.8732, 0.1228, 0.408], ["Si", 0.6255, 0.8653, 0.4101], ["Si", 0.8778, 0.6264, 0.4036], ["Si", 0.9988, 0.2483, 0.3623], ["Si", 0.2498, 0.0012, 0.3625], ["Si", 0.0005, 0.7535, 0.3598], ["Si", 0.2462, 0.4982, 0.3594], ["Si", 0.5013, 0.2502, 0.3623], ["Si", 0.7475, 0.9957, 0.3625], ["Si", 0.4997, 0.7492, 0.3618], ["Si", 0.7468, 0.4971, 0.3628], ["Si", 0.125, 0.125, 0.3156], ["Si", 0.375, 0.375, 0.3156], ["Si", 0.125, 0.625, 0.3156], ["Si", 0.375, 0.875, 0.3156], ["Si", 0.625, 0.125, 0.3156], ["Si", 0.875, 0.375, 0.3156], ["Si", 0.625, 0.625, 0.3156], ["Si", 0.875, 0.875, 0.3156], ["Si", 0.0, 0.0, 0.2705], ["Si", 0.25, 0.25, 0.2705], ["Si", 0.0, 0.5, 0.2705], ["Si", 0.25, 0.75, 0.2705], ["Si", 0.5, 0.0, 0.2705], ["Si", 0.75, 0.25, 0.2705], ["Si", 0.5, 0.5, 0.2705], ["Si", 0.75, 0.75, 0.2705], ["Si", 0.125, 0.375, 0.2254], ["Si", 0.375, 0.125, 0.2254], ["Si", 0.125, 0.875, 0.2254], ["Si", 0.375, 0.625, 0.2254], ["Si", 0.625, 0.375, 0.2254], ["Si", 0.875, 0.125, 0.2254], ["Si", 0.625, 0.875, 0.2254], ["Si", 0.875, 0.625, 0.2254], ["Si", 0.0, 0.25, 0.1803], ["Si", 0.25, 0.0, 0.1803], ["Si", 0.0, 0.75, 0.1803], ["Si", 0.25, 0.5, 0.1803], ["Si", 0.5, 0.25, 0.1803], ["Si", 0.75, 0.0, 0.1803], ["Si", 0.5, 0.75, 0.1803], ["Si", 0.75, 0.5, 0.1803], ["Si", 0.125, 0.125, 0.1353], ["Si", 0.375, 0.375, 0.1353], ["Si", 0.125, 0.625, 0.1353], ["Si", 0.375, 0.875, 0.1353], ["Si", 0.625, 0.125, 0.1353], ["Si", 0.875, 0.375, 0.1353], ["Si", 0.625, 0.625, 0.1353], ["Si", 0.875, 0.875, 0.1353], ["Si", 0.0018, 0.9973, 0.0906], ["Si", 0.2477, 0.2533, 0.0897], ["Si", 0.0039, 0.4988, 0.0872], ["Si", 0.2522, 0.7489, 0.0894], ["Si", 0.5021, 0.9983, 0.0873], ["Si", 0.7539, 0.2458, 0.0905], ["Si", 0.5015, 0.4987, 0.0922], ["Si", 0.7521, 0.7514, 0.0877], ["Si", 0.1309, 0.3771, 0.0397], ["Si", 0.3735, 0.1295, 0.0453], ["Si", 0.128, 0.8747, 0.0443], ["Si", 0.3824, 0.6237, 0.0461], ["Si", 0.6273, 0.3733, 0.0487], ["Si", 0.8787, 0.1213, 0.045], ["Si", 0.6312, 0.8777, 0.039], ["Si", 0.8816, 0.6261, 0.0414], ["Si", 0.0177, 0.2266, 0.9991], ["Si", 0.2307, 0.0229, 0.0007], ["Si", 0.9912, 0.7713, 0.9956], ["Si", 0.2884, 0.483, 0.9973], ["Si", 0.4897, 0.2689, 0.0023], ["Si", 0.7828, 0.9846, 0.9939], ["Si", 0.5248, 0.7228, 0.999], ["Si", 0.7333, 0.5093, 0.003], ["O", 0.6316, 0.1131, 0.4638], ["Sm", 0.9793, 0.7802, 0.7611], ["O", 0.2105, 0.6392, 0.6528], ["O", 0.9647, 0.4788, 0.4947], ["O", 0.1352, 0.3804, 0.846], ["O", 0.2628, 0.2692, 0.9127], ["O", 0.0156, 0.1893, 0.5881], ["Sm", 0.551, 0.859, 0.8911], ["O", 0.9421, 0.6445, 0.6931], ["Sm", 0.4168, 0.4113, 0.5473], ["O", 0.7775, 0.7698, 0.7506], ["O", 0.8821, 0.8713, 0.9819], ["Sm", 0.0451, 0.0759, 0.7113], ["O", 0.6243, 0.4502, 0.5706], ["O", 0.2635, 0.5483, 0.9499], ["O", 0.5591, 0.0541, 0.8799], ["O", 0.8936, 1.0, 0.7571], ["Sm", 0.6973, 0.7029, 0.8127], ["O", 0.3754, 0.8338, 0.6779], ["Sm", 0.7426, 0.2408, 0.9203], ["Ti", 0.7027, 0.8111, 0.603], ["O", 0.9619, 0.2762, 0.7189], ["O", 0.3763, 0.1222, 0.7527], ["Sm", 0.0246, 0.5662, 0.8404], ["O", 0.1987, 0.1229, 0.6706], ["Sm", 0.2793, 0.9648, 0.6367], ["Ti", 0.7018, 0.3098, 0.5559], ["O", 0.5262, 0.6331, 0.8617], ["Ti", 0.4787, 0.1332, 0.7055], ["O", 0.0474, 0.752, 0.9451], ["O", 0.7008, 0.9684, 0.5836], ["Sm", 0.2492, 0.7497, 0.7198], ["O", 0.2912, 0.9697, 0.9555], ["O", 0.3017, 0.1039, 0.5763], ["O", 0.3344, 0.1157, 0.8399], ["O", 0.6013, 0.0445, 0.7314], ["O", 0.0522, 0.0133, 0.8823], ["O", 0.3365, 0.5977, 0.5744], ["O", 0.7722, 0.4415, 0.9574], ["O", 0.0082, 0.0247, 0.5078], ["Sm", 0.4312, 0.6893, 0.6331], ["Sm", 0.4436, 0.7489, 0.5275], ["Sm", 0.257, 0.7531, 0.9279], ["O", 0.3972, 0.3818, 0.9877], ["O", 0.3869, 0.8686, 0.5821], ["O", 0.3782, 0.6485, 0.7572], ["Sm", 0.5101, 0.0627, 0.5744], ["O", 0.7956, 0.2596, 0.5013], ["Sm", 0.9139, 0.8706, 0.8982], ["O", 0.585, 0.7139, 0.5806], ["O", 0.8788, 0.2293, 0.8629], ["O", 0.4612, 0.0811, 0.6474], ["O", 0.953, 0.7672, 0.8362], ["O", 0.5483, 0.8559, 0.8168], ["Sm", 0.0639, 0.4595, 0.7138], ["Sm", 0.7297, 0.6094, 0.7022], ["O", 0.2671, 0.8069, 0.494], ["O", 0.3649, 0.3693, 0.4691], ["Sm", 0.2081, 0.9872, 0.5305], ["Sm", 0.0658, 0.2195, 0.8921], ["O", 0.77, 0.4399, 0.6661], ["Sm", 0.8805, 0.1803, 0.7919], ["O", 0.2443, 0.3984, 0.7352], ["O", 0.7476, 0.6814, 0.4988], ["O", 0.5443, 0.2031, 0.9586], ["O", 0.797, 0.5393, 0.8465], ["O", 0.192, 0.1937, 0.4918], ["O", 0.5479, 0.2394, 0.5412], ["Sm", 0.6276, 0.3926, 0.819], ["O", 0.8617, 0.7655, 0.5921], ["Sm", 0.2218, 0.2555, 0.6185], ["O", 0.0478, 0.5881, 0.7725], ["Sm", 0.2558, 0.2626, 0.7893], ["O", 0.6172, 0.3759, 0.8893], ["O", 0.7323, 0.7739, 0.8903], ["O", 0.4173, 0.3903, 0.8127], ["Ti", 0.1812, 0.5304, 0.5989], ["O", 0.1988, 0.8268, 0.7851], ["O", 0.4754, 0.9616, 0.5035], ["Sm", 0.8938, 0.3032, 0.6401], ["O", 0.0943, 0.4127, 0.6412], ["O", 0.4826, 0.5572, 0.496], ["O", 0.6376, 0.5413, 0.7665], ["O", 0.1908, 0.393, 0.5588], ["O", 0.1036, 0.9178, 0.5932], ["Sm", 0.028, 0.7466, 0.6393], ["O", 0.3901, 0.3651, 0.6165], ["Sm", 0.3099, 0.4406, 0.8807], ["Sm", 0.1872, 0.9792, 0.8302], ["O", 0.9544, 0.261, 0.952], ["O", 0.1217, 0.1208, 0.9858], ["O", 0.8696, 0.3916, 0.5702], ["O", 0.7141, 0.232, 0.6092], ["O", 0.3334, 0.8641, 0.8744], ["Sm", 0.0195, 0.2975, 0.5271], ["O", 0.2225, 0.6269, 0.8664], ["O", 0.5295, 0.5564, 0.6759], ["O", 0.0523, 0.6137, 0.5803], ["O", 0.8689, 0.8701, 0.4665], ["O", 0.6793, 0.2082, 0.8], ["Sm", 0.3672, 0.7199, 0.8223], ["O", 0.767, 0.0386, 0.9444], ["O", 0.8908, 0.0377, 0.6597], ["O", 0.0893, 0.8683, 0.6976], ["O", 0.4613, 0.7643, 0.9525], ["O", 0.684, 0.7916, 0.6626], ["O", 0.6312, 0.6169, 0.9834], ["Sm", 0.6791, 0.5635, 0.9056], ["Sm", 0.8626, 0.5837, 0.5484], ["Sm", 0.5272, 0.0638, 0.8063], ["O", 0.1248, 0.6297, 0.4631], ["Sm", 0.9228, 0.0116, 0.5879], ["O", 0.519, 0.2953, 0.7061], ["Sm", 0.4376, 0.4723, 0.7388], ["Sm", 0.3903, 0.1181, 0.912], ["O", 0.0971, 0.1317, 0.7889], ["Sm", 0.7541, 0.9438, 0.7077], ["Sm", 0.5821, 0.38, 0.644]]}, "structure_after_r2scan": {"lattice_angstrom": [[10.88, 0.0, 0.0], [0.0, 10.88, 0.0], [0.0, 0.0, 30.164]], "sites_fractional": [["Si", 0.9678, 0.9811, 0.4539], ["Si", 0.267, 0.264, 0.4464], ["Si", 0.0157, 0.5337, 0.4485], ["Si", 0.2255, 0.7335, 0.4485], ["Si", 0.5193, 0.0194, 0.4511], ["Si", 0.7318, 0.222, 0.4504], ["Si", 0.4667, 0.4839, 0.4442], ["Si", 0.7673, 0.7669, 0.4512], ["Si", 0.1197, 0.3775, 0.4067], ["Si", 0.3792, 0.1249, 0.4045], ["Si", 0.1184, 0.881, 0.4076], ["Si", 0.3643, 0.6273, 0.4016], ["Si", 0.6253, 0.3747, 0.4085], ["Si", 0.8734, 0.1224, 0.4052], ["Si", 0.6211, 0.8716, 0.4072], ["Si", 0.8738, 0.6323, 0.4037], ["Si", 0.9991, 0.2492, 0.3611], ["Si", 0.2492, 0.9998, 0.3615], ["Si", 0.001, 0.7542, 0.3597], ["Si", 0.244, 0.4968, 0.3589], ["Si", 0.5035, 0.2518, 0.3603], ["Si", 0.7471, 0.9967, 0.3606], ["Si", 0.4992, 0.7494, 0.3603], ["Si", 0.7493, 0.4992, 0.3616], ["Si", 0.125, 0.125, 0.3156], ["Si", 0.375, 0.375, 0.3156], ["Si", 0.125, 0.625, 0.3156], ["Si", 0.375, 0.875, 0.3156], ["Si", 0.625, 0.125, 0.3156], ["Si", 0.875, 0.375, 0.3156], ["Si", 0.625, 0.625, 0.3156], ["Si", 0.875, 0.875, 0.3156], ["Si", 0.0, 0.0, 0.2705], ["Si", 0.25, 0.25, 0.2705], ["Si", 0.0, 0.5, 0.2705], ["Si", 0.25, 0.75, 0.2705], ["Si", 0.5, 0.0, 0.2705], ["Si", 0.75, 0.25, 0.2705], ["Si", 0.5, 0.5, 0.2705], ["Si", 0.75, 0.75, 0.2705], ["Si", 0.125, 0.375, 0.2254], ["Si", 0.375, 0.125, 0.2254], ["Si", 0.125, 0.875, 0.2254], ["Si", 0.375, 0.625, 0.2254], ["Si", 0.625, 0.375, 0.2254], ["Si", 0.875, 0.125, 0.2254], ["Si", 0.625, 0.875, 0.2254], ["Si", 0.875, 0.625, 0.2254], ["Si", 0.0, 0.25, 0.1803], ["Si", 0.25, 0.0, 0.1803], ["Si", 0.0, 0.75, 0.1803], ["Si", 0.25, 0.5, 0.1803], ["Si", 0.5, 0.25, 0.1803], ["Si", 0.75, 0.0, 0.1803], ["Si", 0.5, 0.75, 0.1803], ["Si", 0.75, 0.5, 0.1803], ["Si", 0.125, 0.125, 0.1353], ["Si", 0.375, 0.375, 0.1353], ["Si", 0.125, 0.625, 0.1353], ["Si", 0.375, 0.875, 0.1353], ["Si", 0.625, 0.125, 0.1353], ["Si", 0.875, 0.375, 0.1353], ["Si", 0.625, 0.625, 0.1353], ["Si", 0.875, 0.875, 0.1353], ["Si", 0.9992, 0.9983, 0.0908], ["Si", 0.2453, 0.2549, 0.0906], ["Si", 0.0054, 0.4974, 0.088], ["Si", 0.2523, 0.7484, 0.0906], ["Si", 0.5016, 0.9986, 0.089], ["Si", 0.7545, 0.2443, 0.0915], ["Si", 0.5004, 0.4999, 0.093], ["Si", 0.7537, 0.7495, 0.0886], ["Si", 0.1283, 0.3753, 0.0393], ["Si", 0.3709, 0.1285, 0.0485], ["Si", 0.1267, 0.8729, 0.0467], ["Si", 0.379, 0.6233, 0.047], ["Si", 0.6254, 0.3701, 0.0517], ["Si", 0.8745, 0.1206, 0.0445], ["Si", 0.6286, 0.8757, 0.0418], ["Si", 0.8826, 0.6227, 0.0428], ["Si", 0.0159, 0.2222, 0.9992], ["Si", 0.2289, 0.022, 0.0049], ["Si", 0.9914, 0.7699, 0.9986], ["Si", 0.2881, 0.481, 0.9988], ["Si", 0.4861, 0.2675, 0.0067], ["Si", 0.7765, 0.9779, 0.9963], ["Si", 0.5263, 0.7205, 0.0019], ["Si", 0.7336, 0.5023, 0.0068], ["O", 0.6333, 0.1128, 0.4616], ["Sm", 0.9802, 0.7883, 0.7588], ["O", 0.2123, 0.6309, 0.6468], ["O", 0.9471, 0.4891, 0.4932], ["O", 0.1456, 0.3923, 0.845], ["O", 0.2575, 0.2824, 0.9174], ["O", 0.0348, 0.1845, 0.5835], ["Sm", 0.5744, 0.9013, 0.9004], ["O", 0.951, 0.6565, 0.6924], ["Sm", 0.419, 0.4127, 0.5413], ["O", 0.7733, 0.7846, 0.7484], ["O", 0.8833, 0.8717, 0.9854], ["Sm", 0.0652, 0.075, 0.7105], ["O", 0.6411, 0.4502, 0.5676], ["O", 0.2684, 0.5509, 0.9519], ["O", 0.5741, 0.1008, 0.8809], ["O", 0.8995, 0.0071, 0.7532], ["Sm", 0.7114, 0.7157, 0.8163], ["O", 0.3811, 0.8165, 0.6757], ["Sm", 0.7229, 0.2369, 0.9208], ["Ti", 0.7046, 0.8122, 0.601], ["O", 0.9767, 0.2766, 0.7176], ["O", 0.3497, 0.1092, 0.757], ["Sm", 0.0253, 0.5732, 0.8441], ["O", 0.2454, 0.1237, 0.6752], ["Sm", 0.2912, 0.9519, 0.6328], ["Ti", 0.709, 0.3055, 0.5523], ["O", 0.5323, 0.6231, 0.8572], ["Ti", 0.4395, 0.1279, 0.7043], ["O", 0.0479, 0.7512, 0.9479], ["O", 0.7122, 0.963, 0.5758], ["Sm", 0.253, 0.7277, 0.7195], ["O", 0.2953, 0.9666, 0.9612], ["O", 0.3136, 0.0966, 0.5729], ["O", 0.3305, 0.1436, 0.8427], ["O", 0.5728, 0.0463, 0.7293], ["O", 0.0582, 0.0211, 0.8826], ["O", 0.3361, 0.5992, 0.5679], ["O", 0.7659, 0.4358, 0.9604], ["O", 0.0115, 0.0337, 0.5025], ["Sm", 0.4403, 0.6727, 0.6282], ["Sm", 0.4826, 0.751, 0.5202], ["Sm", 0.2652, 0.7618, 0.9312], ["O", 0.3983, 0.3811, 0.9895], ["O", 0.436, 0.8604, 0.5832], ["O", 0.4121, 0.674, 0.7582], ["Sm", 0.5281, 0.0675, 0.5722], ["O", 0.799, 0.2585, 0.4972], ["Sm", 0.9195, 0.8771, 0.9017], ["O", 0.6165, 0.6882, 0.5782], ["O", 0.8641, 0.2501, 0.8602], ["O", 0.4738, 0.0887, 0.6447], ["O", 0.9395, 0.7759, 0.8353], ["O", 0.5668, 0.8778, 0.8251], ["Sm", 0.0575, 0.4707, 0.7091], ["Sm", 0.7354, 0.6132, 0.7012], ["O", 0.2851, 0.7976, 0.492], ["O", 0.3683, 0.3728, 0.4625], ["Sm", 0.2224, 0.9918, 0.521], ["Sm", 0.0627, 0.2314, 0.8893], ["O", 0.7808, 0.4289, 0.6674], ["Sm", 0.8834, 0.1954, 0.7864], ["O", 0.2469, 0.4476, 0.7356], ["O", 0.7154, 0.7048, 0.496], ["O", 0.5411, 0.1955, 0.9645], ["O", 0.802, 0.5419, 0.8539], ["O", 0.2068, 0.1946, 0.4886], ["O", 0.5543, 0.2464, 0.5347], ["Sm", 0.6467, 0.4005, 0.8238], ["O", 0.8631, 0.7685, 0.59], ["Sm", 0.2355, 0.2527, 0.6161], ["O", 0.028, 0.5866, 0.7739], ["Sm", 0.253, 0.2855, 0.7875], ["O", 0.5881, 0.3857, 0.8947], ["O", 0.7345, 0.7796, 0.8942], ["O", 0.429, 0.3905, 0.8116], ["Ti", 0.181, 0.5286, 0.5933], ["O", 0.1954, 0.8281, 0.7832], ["O", 0.4674, 0.9709, 0.4989], ["Sm", 0.9037, 0.285, 0.6379], ["O", 0.098, 0.4062, 0.6365], ["O", 0.4971, 0.5531, 0.4904], ["O", 0.6589, 0.5433, 0.7677], ["O", 0.1993, 0.3911, 0.5537], ["O", 0.1165, 0.913, 0.5864], ["Sm", 0.0368, 0.7493, 0.6334], ["O", 0.3985, 0.3768, 0.614], ["Sm", 0.3337, 0.4479, 0.8823], ["Sm", 0.1948, 0.9921, 0.8278], ["O", 0.95, 0.2529, 0.9523], ["O", 0.1216, 0.1172, 0.9871], ["O", 0.8724, 0.3792, 0.5682], ["O", 0.7123, 0.2166, 0.604], ["O", 0.3488, 0.8944, 0.8783], ["Sm", 0.0248, 0.3003, 0.5218], ["O", 0.2363, 0.6425, 0.8684], ["O", 0.5443, 0.5468, 0.6752], ["O", 0.0454, 0.6028, 0.5766], ["O", 0.8682, 0.873, 0.466], ["O", 0.679, 0.2186, 0.7917], ["Sm", 0.3865, 0.7407, 0.8253], ["O", 0.7472, 0.0176, 0.945], ["O", 0.9029, 0.0559, 0.6558], ["O", 0.1116, 0.8748, 0.6907], ["O", 0.4783, 0.7582, 0.9523], ["O", 0.685, 0.7996, 0.6602], ["O", 0.6329, 0.6138, 0.9904], ["Sm", 0.6684, 0.5755, 0.9114], ["Sm", 0.825, 0.5792, 0.5495], ["Sm", 0.5238, 0.0842, 0.8055], ["O", 0.1255, 0.6288, 0.4635], ["Sm", 0.93, 0.0074, 0.5796], ["O", 0.4854, 0.2873, 0.7073], ["Sm", 0.4557, 0.4829, 0.7421], ["Sm", 0.3807, 0.1253, 0.915], ["O", 0.0932, 0.146, 0.7917], ["Sm", 0.7424, 0.9597, 0.7055], ["Sm", 0.5855, 0.3576, 0.6459]]}, "definitions": "The barrier for holes is the channel's valence edge less the insulator's, and that for electrons is the insulator's conduction edge less the channel's. By our own rule, the glass's valence edge passes over one filled level for every 20 anions, which in oxides usually puts it 0.2 to 0.7 eV under the highest, and with nitrogen can put it further. Its conduction edge passes over up to as many empty levels that are spread over fewer than ten atoms.", "run_times": ["r²SCAN and HSE06 on the channel's crystal in our DFT code (8 atoms): 26 s on 16 vCPUs (Intel Xeon).", "melt, quench and vibrations of the glass with PET-MAD, 6 runs (97 atoms): 1,879 to 2,250 s each on 4 vCPUs (AMD EPYC).", "r²SCAN relaxation of the glass in our DFT code, 6 runs (97 atoms): 173 to 703 s each on 16 vCPUs (AMD EPYC, Intel Xeon).", "levels of the glass in our DFT code, once with HSE06 and twice with dielectric-dependent PBE0, 6 runs (97 atoms): 333 to 604 s each on 16 vCPUs (AMD EPYC, Intel Xeon).", "melt and quench of the insulator on the channel with PET-MAD, 10 runs (206 atoms): 610 to 1,361 s each on 16 vCPUs (AMD EPYC, Intel Xeon).", "r²SCAN relaxation of the stack in our DFT code, 10 runs (206 atoms): 108 to 356 s each on 16 vCPUs (AMD EPYC, Intel Xeon)."]}